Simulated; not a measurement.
{"formula": "Ta2O5", "space_group": "Cmcm", "property": "orbital make-up of the electronic states", "method": {"name": "r²SCAN, with Löwdin's projections of the states", "program": "our DFT code", "known_error": "In our tests on 61 crystals, our DFT code and VASP agreed within 0.05 eV on a centre and 1 point on a share nine times in ten, but another choice of orbitals often changes a share by 10 to 60% of itself, and typically moves a centre by 0.1 eV, or by 0.3 for an early metal's d and 0.7 for a metal's p."}, "notes": ["Our DFT code projects the states on free atoms' orbitals, made orthogonal by Löwdin's method, and our own script averages over energy, so counts and shares are approximate.", "A shell's centre is the mean energy of the middle 80% of its filled states, over all its element's atoms, and its marks are the means around their 10% and 90% points. Its count includes its share of the bonds, so a formally empty shell has one too.", "What a shell has below the lowest energy that is counted, as in the 2s bands of N, O and F, is left out, so its count can be short.", "Energies are from the valence-band top, and states are counted down to −12 eV. A shell may have gaps between its marks, so its centre is a mean and needn't be a level. Weight in a distant band can pull a mark far out, and the centre too.", "The shares of the highest filled and the lowest empty state are means over any states that are degenerate with them. Those within 0.3 eV can differ, since a flatter band nearby can outweigh that state.", "The rest of the states lies in shells that aren't named, such as most elements' outer s, or in no orbital, as between the atoms. Most metals' empty p shells aren't projected on, so their neighbours' counts and shares take in part of that weight.", "These states are calculated without spin–orbit coupling, which would split Ta 5d.", "The remaining notes are on the crystal's structure and ground state.", "In a wide-gap oxide of Ti, V, Nb, Ta, Mo or W, the gap in r²SCAN is typically 0 to 15% below the measured edge of absorption, by our tests."], "caution": "The crystal's structure or ground state is in some doubt; see the notes after the results.", "structure": {"cell": {"a": 3.805, "b": 10.021, "c": 10.308}, "sites": [["Ta", "8f", 0, 0.1319, 0.0731], ["O", "4c", 0, 0.1904, 0.25], ["O", "8f", 0, 0.0465, 0.6108], ["O", "8f", 0, 0.3206, 0.5438]], "relaxed_in": "r²SCAN", "starting_structure": "a calculated one from the Alexandria database"}, "values": {"filled_shells": {"Ta 5d": {"electrons_per_atom": 2.3, "centre_eV": -3.62, "lower_mark_eV": -5.2, "upper_mark_eV": -1.6}, "O 2p": {"electrons_per_atom": 4.8, "centre_eV": -2.35, "lower_mark_eV": -4.8, "upper_mark_eV": -0.6}}, "shares_within_0.3_eV_of_the_valence_band_top_percent": {"O 2p": 92, "Ta 5d": 5, "the rest": 3}, "shares_within_0.3_eV_of_the_conduction_band_bottom_percent": {"Ta 5d": 91, "O 2p": 8, "the rest": 1}, "shares_of_the_highest_filled_state_percent": {"O 2p": 94, "Ta 5d": 3, "the rest": 3}, "shares_of_the_lowest_empty_state_percent": {"Ta 5d": 97, "O 2p": 2}}, "ground_state": {"method": "r²SCAN", "program": "our DFT code", "energy_above_hull_meV_per_atom": 79, "magnetic_order": "none"}, "notes_on_the_results": {"notes": ["The remaining notes are on the crystal's structure and ground state.", "The crystal lies 79 meV per atom above another structure of this formula, one built by analogy with a form of Nb₂O₅, in space group C2/c.", "Another structure of this formula, one from the Materials Project in space group C2/m, lies 65 meV per atom below the crystal."]}, "run_times": {"this_property": ["Our DFT code, r²SCAN single point with density of states (14 atoms, 147 k-points, 1,536-point k-mesh for the density of states): 21 s on 16 vCPUs (AMD EPYC)."]}}